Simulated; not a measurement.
{"formula": "Au5In4", "space_group": "C2/m", "property": "electric field gradients and quadrupole couplings", "method": {"name": "r²SCAN", "program": "dft", "known_error": "These runs use's own PAW data, which differ from the ground state's."}, "notes": ["The gradients are for atoms at rest. Vzz is the tensor's principal value of largest size. A coupling is the size of eQVzz/h, for the isotope's tabulated quadrupole moment Q (Stone, IAEA, INDC(NDS)-0833, 2021). A site's number counts its element's sites in the structure's order.", "Spin–orbit coupling is left out, which can move the gradients at and beside Au and In. In our tests it moved some heavy elements' by next to nothing, and Bi's in Bi₂Se₃ by over half."], "caution": "Some of these results are doubtful; see the notes after them.", "values": {"sites": {"Au1": {"Vzz_1e21_V_per_m2": -23.0, "asymmetry": 0.13, "Vzz_axis": "along b (towards a neighbouring Au)", "isotope": "197Au", "quadrupole_coupling_size_MHz": 304, "highest_NQR_line_MHz": 152}, "Au2": {"Vzz_1e21_V_per_m2": -20.8, "asymmetry": 0.23, "Vzz_axis": "along b (towards a neighbouring Au)", "isotope": "197Au", "quadrupole_coupling_size_MHz": 274, "highest_NQR_line_MHz": 138}, "Au3": {"Vzz_1e21_V_per_m2": -14.3, "asymmetry": 0.27, "Vzz_axis": "along b (towards a neighbouring In)", "isotope": "197Au", "quadrupole_coupling_size_MHz": 189, "highest_NQR_line_MHz": 95.6}, "In": {"Vzz_1e21_V_per_m2": -11.5, "asymmetry": 0.25, "isotope": "115In", "quadrupole_coupling_size_MHz": 215, "highest_NQR_line_MHz": 35.7}}}, "structure": {"cell": {"a": 12.14, "b": 8.463, "c": 3.761, "beta": 107.12}, "sites": [["Au", "2a", 0, 0, 0], ["Au", "4g", 0, 0.3396, 0], ["Au", "4i", 0.3174, 0, 0.3167], ["In", "8j", 0.1524, 0.1754, 0.6512]], "relaxed_in": "r²SCAN", "starting_structure": "a calculated one from the Alexandria database"}, "ground_state": {"method": "r²SCAN", "program": "dft", "energy_above_hull_meV_per_atom": 115, "magnetic_order": "none"}, "notes_on_the_results": {"notes": ["By Löwdin's projections in the DFT code, Au1's d orbitals hold 9.66 electrons, and dxy + dx²−y² − (dxz + dyz)/2 − dz² is +0.01, with z along the axis of Vzz; Au2's d orbitals hold 9.71 electrons, and dxy + dx²−y² − (dxz + dyz)/2 − dz² is +0.03, with z along the axis of Vzz; Au3's d orbitals hold 9.69 electrons, and dxy + dx²−y² − (dxz + dyz)/2 − dz² is +0.07, with z along the axis of Vzz. These counts move charge from anions to cations, so they compare only between sites with like neighbours, and to about 0.03 electron. A positive imbalance makes Vzz more positive, but uneven p orbitals, which aren't counted, often outweigh it.", "The gradient at Au1, Au2 and Au3 is less sure than the known error says. Those of linear gold(I) were 11 to 38% too small, and those of square-planar gold(III) up to 1.9 mm/s off, most of all where the measured one is near zero.", "At In, a coarser mesh of k-points may change the gradient by up to a quarter, or by 0.04 × 10²¹ V/m² where it is small.", "The remaining notes are on the crystal's structure and ground state.", "Started from a learned potential's guess instead, DFT relaxes the crystal into another form, with space group Cmmm and 21.36 Å³ per atom, which is 12 meV per atom lower, and which the energy above the hull doesn't count."]}, "run_times": {"this_property": ["r²SCAN single point with electric field gradients (9 atoms, 2,304 k-points): 29 s on 16 vCPUs (Intel Xeon).", "r²SCAN single point with electric field gradients on a coarser k-mesh as a check (9 atoms, 1,080 k-points): 82 s on 4 vCPUs (Intel Xeon).", "r²SCAN single point (9 atoms, 528 k-points): 15 s on 16 vCPUs (AMD EPYC).", "Together these used 17 vCPU-minutes."]}}